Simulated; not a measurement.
{"formula": "Sc6Bi5Te", "space_group": "C2/m", "property": "surface energy and work function", "of": {"face": "(1 0 -1)", "termination": "Sc6Bi5Te, with Sc6Bi5Te at 2.98 Å beneath it as cut"}, "method": {"name": "r²SCAN+rVV10 on a slab", "program": "dft", "known_error": "In our r²SCAN tests, work functions were 0.2 eV too low on average and up to 0.7 (37 faces of 16 crystals), and five elements' mean surface energies within 21% of measurement; compounds' are untested."}, "notes": ["The surface stress is rough: in our test on one face of a metal, it went from 0.8 to 1.9 N/m with the mesh and the thickness.", "The cut breaks 9.4 Sc–Bi (2.96 to 2.98 Å) and 1.9 Sc–Te (3.00 Å) bonds per nm², for the two new faces together.", "The slab is bare and stoichiometric. A learned potential (PET-OMat) chose its cut and starting positions, from which r²SCAN+rVV10 relaxed it. A reconstruction may have been missed, and no other thickness was tried.", "The values leave out spin–orbit coupling."], "structure": {"cell": {"a": 7.298, "b": 12.656, "c": 7.299, "beta": 109.45}, "sites": [["Sc", "4i", 0.2486, 0, 0.7513], ["Sc", "8j", 0.2488, 0.1675, 0.249], ["Bi", "2a", 0, 0, 0], ["Bi", "4g", 0, 0.3338, 0], ["Bi", "4h", 0, 0.1667, 0.5], ["Te", "2d", 0, 0.5, 0.5]], "relaxed_in": "r²SCAN+rVV10", "starting_structure": "a calculated one from the Alexandria database", "slab": {"atoms": 48, "thickness_A": 11.9, "surface_cell": {"a": 8.43, "b": 12.66, "gamma": 90.0}}}, "values": {"surface_energy_J_per_m2": 0.63, "work_function_eV": 3.91, "tensile_surface_stress_averaged_over_directions_N_per_m": 1.5, "outer_atoms_move_out_from_slab_middle_A": {"Sc": -0.2, "Bi": 0.21, "Te": 0.1}}, "ground_state": {"method": "r²SCAN+rVV10", "program": "dft", "energy_above_hull_meV_per_atom": 5, "magnetic_order": "none"}, "run_times": {"this_property": ["The learned potential PET-OMat, first guess at the structure, which DFT may not use (12 atoms): 7 s on 4 vCPUs (AMD EPYC).", "The learned potential PET-OMat, screening and relaxations of candidate slabs, 3 runs (at most 112 atoms): from 34 s (1 face) to 3.1 min (17 faces) on 16 vCPUs (AMD EPYC), summing to 4.4 min.", "r²SCAN+rVV10 relaxation in a fixed cell, 4 runs (cell with vacuum): from 32 s (24 atoms, 25 k-points, 4 steps) to 81 s (48 atoms, 16 k-points, 4 steps) on 16 vCPUs (AMD EPYC), summing to 3.5 min.", "r²SCAN+rVV10 single point, 7 runs: from 47 s (24 atoms, 64 k-points, cell with vacuum) to 1.8 min (48 atoms, 30 k-points, cell with vacuum) on 16 vCPUs (AMD EPYC), summing to 7.8 min.", "Together these used 4.2 vCPU-hours.", "These runs were for 4 cuts of its faces together."]}}